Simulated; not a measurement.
{"formula": "Ca8Al", "space_group": "I4/mmm", "property": "orbital make-up of the electronic states", "method": {"name": "r²SCAN, with Löwdin's projections of the states", "program": "our DFT code", "known_error": "In our tests on 61 crystals, our DFT code and VASP agreed within 0.05 eV on a centre and 1 point on a share nine times in ten, but another choice of orbitals often changes a share by 10 to 60% of itself, and typically moves a centre by 0.1 eV, or by 0.3 for an early metal's d and 0.7 for a metal's p."}, "notes": ["Our DFT code projects the states on free atoms' orbitals, made orthogonal by Löwdin's method, and our own script averages over energy, so counts and shares are approximate.", "A shell's centre is the mean energy of the middle 80% of its filled states, over all its element's atoms, and its marks are the means around their 10% and 90% points. Its count includes its share of the bonds, so a formally empty shell has one too.", "Energies are from the Fermi level, and states are counted down to −17 eV. A shell may have gaps between its marks, so its centre is a mean and needn't be a level. Weight in a distant band can pull a mark far out, and the centre too.", "Densities of states are of both spins, and are converged to about 5%, except beside narrow peaks and in dips. Those at the Fermi level are averaged over about 0.1 eV, so beside a steep edge they take in its tail.", "The rest of the states lies in shells that aren't named, such as most elements' outer s, or in no orbital, as between the atoms. Most metals' empty p shells aren't projected on, so their neighbours' counts and shares take in part of that weight.", "The empty d shell of Ca is projected on for the shares, and not for the counts.", "The d shell of Ca is wide enough to take in part of the neighbours' states, so its weight at the Fermi level can be too high."], "values": {"filled_shells": {"Al 3p": {"electrons_per_atom": 3.7, "centre_eV": -1.04, "lower_mark_eV": -2.4, "upper_mark_eV": -0.3}}, "states_at_the_fermi_level_per_eV_per_atom": 0.7, "mean_states_per_eV_per_atom_in_ranges_from_the_fermi_level": {"−1.5 to 0 eV": 0.77, "−0.3 to 0 eV": 0.85, "0 to 0.3 eV": 0.8, "0 to 1.5 eV": 1.35}, "shares_at_the_fermi_level_percent": {"Ca 3d": 66, "Al 3p": 8, "the rest": 26}, "states_at_the_fermi_level_per_eV_per_atom_of_its_element": {"Ca 3d": 0.52, "Al 3p": 0.5}}, "structure": {"cell": {"a": 11.253, "c": 5.343}, "sites": [["Ca", "8h", 0.3455, 0.3455, 0], ["Ca", "8i", 0.3214, 0, 0], ["Al", "2a", 0, 0, 0]], "relaxed_in": "r²SCAN", "starting_structure": "a calculated one from the Alexandria database"}, "ground_state": {"method": "r²SCAN", "program": "our DFT code", "energy_above_hull_meV_per_atom": 68, "magnetic_order": "none"}, "notes_on_the_results": {"notes": ["Within 1.5 eV of the Fermi level the density of states, per eV and atom and averaged over about 0.1 eV, is highest (2.22) at +1.10 eV. Within 1.5 eV of the Fermi level it is lowest (0.48) at −1.20 eV."]}, "run_times": {"this_property": ["Our DFT code, r²SCAN single point with density of states, 2 runs (9 atoms, 8×8×8 k-mesh, 14×14×14 k-mesh for the density of states): 29 to 30 s each on 16 vCPUs (AMD EPYC).", "Of these, the runs added for the analysis of the shells (methods run: r²SCAN) used 7.7 vCPU-minutes.", "Of these, the runs added for the analysis of the Fermi level (methods run: r²SCAN) used 8.0 vCPU-minutes.", "A calculation may also rest on runs that weren't added for it."]}}